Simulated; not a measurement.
{"formula": "CaAgSb", "space_group": "P6_3mc", "property": "surface energy and band edges", "of": {"face": "(1 0 -1 1)", "terminations": ["Ag, with Sb at 1.53 Å beneath it as cut", "Ca, with Ag at 0.51 Å beneath it as cut"]}, "method": {"name": "r²SCAN+rVV10 on a slab", "program": "dft"}, "notes": ["The slab's two sides differ, so its energy and stress are their means, and any pair of numbers is in the order of the terminations.", "The slab is bare and stoichiometric. A learned potential (PET-OMat) chose its cut.", "The values leave out spin–orbit coupling.", "The remaining notes are on the crystal's structure and ground state.", "With spin–orbit coupling a gap in r²SCAN+rVV10 is usually too narrow, so it needn't be nearer the real one than the gap without."], "caution": "Some of these results are doubtful; see the notes after them.", "values": {"mean_surface_energy_J_per_m2": null, "ionisation_energy_eV": null, "electron_affinity_eV": null}, "structure": {"cell": {"a": 4.718, "c": 7.642}, "sites": [["Ca", "2a", 0, 0, 0], ["Ag", "2b", "1/3", "2/3", 0.1928], ["Sb", "2b", "1/3", "2/3", 0.7847]], "relaxed_in": "r²SCAN+rVV10", "starting_structure": "a calculated one from the Open Quantum Materials Database", "slab": {"atoms": 36, "thickness_A": 21.6, "surface_cell": {"a": 4.72, "b": 8.98, "gamma": 74.8}}}, "ground_state": {"method": "r²SCAN+rVV10", "program": "dft", "energy_above_hull_meV_per_atom": 6, "magnetic_order": "none"}, "notes_on_the_results": {"notes": ["As cut, the slab seems to have an electric field inside, from a polar cut or from charge that passes between its sides, and it wasn't relaxed. Another termination of this face needn't have one. Such a field tilts a slab's levels, and makes its energy depend on its thickness. So its figures are unreliable, and none is given as a value.", "The cut breaks 12.2 Ca–Sb (3.18 to 3.49 Å) and 7.3 Ag–Sb (2.81 to 3.12 Å) bonds per nm², besides 17.1 Ca–Ag (3.10 to 3.60 Å) and 2.4 Ca–Ca (3.82 Å) contacts, for the two new faces together.", "The remaining notes are on the crystal's structure and ground state.", "The crystal lies 6 meV per atom above another structure of this formula, one built by analogy with a form of CaAgAs, in space group P-62m.", "In r²SCAN+rVV10, a gap as narrow as this crystal's is often half the real one, or less."], "on_the_method": {"known_error": "None applies, since it gives no value."}}, "run_times": {"this_property": ["The learned potential PET-OMat, first guess at the structure, which DFT may not use (6 atoms): 9 s on 4 vCPUs (AMD EPYC).", "The learned potential PET-OMat, screening and relaxations of candidate slabs, 5 runs (at most 128 atoms): from 44 s (1 face) to 3.4 min (12 faces) on 16 vCPUs, summing to 7.0 min.", "r²SCAN+rVV10 single point, 22 runs: from 15 s (18 atoms, 144 k-points, cell with vacuum) to 9.9 min (84 atoms, 30 k-points, cell with vacuum) on 16 vCPUs, summing to 37 min.", "r²SCAN+rVV10 single point, 15 runs: from 4 s (6 atoms, 180 k-points) to 98 s (6 atoms, 1,512 k-points) on 4 vCPUs (AMD EPYC), summing to 6.7 min.", "r²SCAN+rVV10 relaxation in a fixed cell, 9 runs (cell with vacuum): from 22 s (24 atoms, 15 k-points, 6 steps) to 3.4 min (84 atoms, 16 k-points, 2 steps) on 16 vCPUs, summing to 10 min.", "r²SCAN+rVV10 single point with band energies, 4 runs (cell with vacuum): from 60 s (36 atoms, 24 k-points, bands at 22 k-points) to 6.2 min (84 atoms, 30 k-points, bands at 14 k-points) on 16 vCPUs, summing to 12 min.", "r²SCAN+rVV10 single point with band energies (6 atoms, 144 k-points, bands at 1 k-point): 5 s on 4 vCPUs (AMD EPYC).", "HSE06 single point (6 atoms, 144 k-points): 18 s on 16 vCPUs (AMD EPYC).", "HSE06 single point, 3 runs (cell with vacuum): from 48 s (30 atoms, 6 k-points) to 63 s (24 atoms, 12 k-points) on 16 vCPUs (AMD EPYC), summing to 2.8 min.", "Together these used 19 vCPU-hours.", "These runs were for 9 cuts of its faces together."]}}